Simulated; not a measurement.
{"formula": "C18H19NO2", "space_group": "P-1", "property": "orbital make-up of the electronic states", "method": {"name": "r²SCAN+rVV10, with Löwdin's projections of the states", "program": "our DFT code", "known_error": "In our tests on 61 crystals, our DFT code and VASP agreed within 0.05 eV on a centre and 1 point on a share nine times in ten, but another choice of orbitals often changes a share by 10 to 60% of itself, and typically moves a centre by 0.1 eV, or by 0.3 for an early metal's d and 0.7 for a metal's p."}, "notes": ["Our DFT code projects the states on free atoms' orbitals, made orthogonal by Löwdin's method, and our own script averages over energy, so counts and shares are approximate.", "A shell's centre is the mean energy of the middle 80% of its filled states, over all its element's atoms, and its marks are the means around their 10% and 90% points. Its count includes its share of the bonds, so a formally empty shell has one too.", "Energies are from the valence-band top, and states are counted down to −12 eV. A shell may have gaps between its marks, so its centre is a mean and needn't be a level. Weight in a distant band can pull a mark far out, and the centre too.", "The shares of the highest filled and the lowest empty state are means over any states that are degenerate with them. Those within 0.3 eV can differ, since a flatter band nearby can outweigh that state.", "The rest of the states lies in shells that aren't named, such as most elements' outer s, or in no orbital, as between the atoms.", "The remaining notes are on the crystal's structure and ground state.", "In a crystal of molecules, the gap in r²SCAN+rVV10 was typically 35 to 45% narrower than by G₀W₀ in our tests."], "caution": "Some of these results are doubtful; see the notes after them.", "values": {"filled_shells": {"C 2p": {"electrons_per_atom": 2.8, "centre_eV": -4.24, "lower_mark_eV": -8.9, "upper_mark_eV": -0.8}, "H 1s": {"electrons_per_atom": 0.7, "centre_eV": -4.87, "lower_mark_eV": -9.7, "upper_mark_eV": -2.2}, "O 2p": {"electrons_per_atom": 4.6, "centre_eV": -2.89, "lower_mark_eV": -6.1, "upper_mark_eV": -0.3}, "N 2p": {"electrons_per_atom": 3.4, "centre_eV": -5.02, "lower_mark_eV": -10.9, "upper_mark_eV": -0.6}}, "shares_within_0.3_eV_of_the_valence_band_top_percent": {"C 2p": 59, "O 2p": 37, "N 2p": 3, "the rest": 1}, "shares_within_0.3_eV_of_the_conduction_band_bottom_percent": {"C 2p": 74, "O 2p": 20, "H 1s": 1, "the rest": 4}, "shares_of_the_highest_filled_state_percent": {"C 2p": 74, "O 2p": 24, "N 2p": 1, "the rest": 1}, "shares_of_the_lowest_empty_state_percent": {"C 2p": 75, "O 2p": 20, "H 1s": 1, "the rest": 5}}, "structure": {"cell": {"a": 7.811, "b": 8.568, "c": 11.408, "alpha": 74.74, "beta": 77.29, "gamma": 89.54}, "sites": [["C", "2i", 0.0317, 0.2827, 0.1137], ["C", "2i", 0.0206, 0.7433, 0.4874], ["C", "2i", 0.04, 0.1176, 0.1235], ["C", "2i", 0.0998, 0.6235, 0.562], ["C", "2i", 0.1125, 0.9832, 0.8302], ["C", "2i", 0.1132, 0.8902, 0.4231], ["C", "2i", 0.1286, 0.6528, 0.8496], ["C", "2i", 0.1959, 0.71, 0.1412], ["C", "2i", 0.2696, 0.6509, 0.575], ["C", "2i", 0.2725, 0.919, 0.7934], ["C", "2i", 0.2814, 0.7536, 0.8019], ["C", "2i", 0.2839, 0.9166, 0.4335], ["C", "2i", 0.3534, 0.516, 0.6496], ["C", "2i", 0.3623, 0.798, 0.5099], ["C", "2i", 0.375, 0.6377, 0.1399], ["C", "2i", 0.3752, 0.5395, 0.2725], ["C", "2i", 0.4569, 0.6895, 0.7666], ["C", "2i", 0.4784, 0.2298, 0.9101], ["H", "2i", 0.0314, 0.5075, 0.6117], ["H", "2i", 0.0527, 0.9844, 0.3644], ["H", "2i", 0.112, 0.2776, 0.5221], ["H", "2i", 0.1071, 0.1121, 0.8214], ["H", "2i", 0.0903, 0.6158, 0.1686], ["H", "2i", 0.1509, 0.3603, 0.0791], ["H", "2i", 0.1353, 0.5238, 0.8589], ["H", "2i", 0.1657, 0.0678, 0.0959], ["H", "2i", 0.17, 0.7827, 0.2084], ["H", "2i", 0.1906, 0.788, 0.0497], ["H", "2i", 0.2612, 0.4536, 0.3084], ["H", "2i", 0.3546, 0.0304, 0.3806], ["H", "2i", 0.3505, 0.2778, 0.9009], ["H", "2i", 0.3912, 0.9968, 0.7565], ["H", "2i", 0.3702, 0.6202, 0.3326], ["H", "2i", 0.393, 0.5549, 0.0798], ["H", "2i", 0.4711, 0.171, 1.0085], ["H", "2i", 0.4969, 0.8172, 0.5158], ["H", "2i", 0.5029, 0.1384, 0.858], ["O", "2i", 0.3333, 0.3765, 0.6457], ["O", "2i", 0.4128, 0.2553, 0.212], ["N", "2i", 0.4689, 0.556, 0.7171]], "relaxed_in": "r²SCAN+rVV10", "starting_structure": "a measured one from the Crystallography Open Database"}, "ground_state": {"method": "r²SCAN+rVV10", "program": "our DFT code", "energy_above_hull_meV_per_atom": 152, "magnetic_order": "none"}, "notes_on_the_results": {"notes": ["What a shell has below the lowest energy that is counted, as in the 2s bands of N, O and F, is left out, so its count can be short. That limit may run through a band here, so the marks and centres of N 2p may depend on it.", "The remaining notes are on the crystal's structure and ground state.", "Its volume ends 6% smaller than in the measured structure from which it began. The calculation leaves out thermal and zero-point expansion."]}, "run_times": {"this_property": ["Our DFT code, r²SCAN+rVV10 single point with density of states (80 atoms, 36 k-points, 336-point k-mesh for the density of states): 5.2 min on 16 vCPUs (Intel Xeon)."]}}